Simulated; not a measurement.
{"formula": "C16H16N4O3", "space_group": "P-1", "property": "electric field gradients and quadrupole couplings", "method": {"name": "r²SCAN+rVV10", "program": "dft", "known_error": "In our tests on 74 crystals, 83 quadrupole couplings of various elements lay typically 10% from the measured ones, and within 25% four times in five, though small ones can be far off."}, "notes": ["The gradients are for atoms at rest. Vzz is the tensor's principal value of largest size. A coupling is the size of eQVzz/h, for the isotope's tabulated quadrupole moment Q (Stone, IAEA, INDC(NDS)-0833, 2021). A site's number counts its element's sites in the structure's order.", "Our tests had no ²H, and no ¹⁴N in a molecule. Where water or a CH₃, NH₃ or NH₄ group turns, a measured coupling is an average, and can be far smaller.", "The remaining notes are on the crystal's structure and ground state.", "In a crystal of molecules, the gap in r²SCAN+rVV10 was typically 35 to 45% narrower than by G₀W₀ in our tests."], "values": {"sites": {"C1": {"Vzz_1e21_V_per_m2": 3.4, "asymmetry": 0.23}, "C2": {"Vzz_1e21_V_per_m2": -3.72, "asymmetry": 0.44}, "C3": {"Vzz_1e21_V_per_m2": 1.45, "asymmetry": 0.56}, "C4": {"Vzz_1e21_V_per_m2": 1.11, "asymmetry": 0.09}, "C5": {"Vzz_1e21_V_per_m2": -1.44, "asymmetry": 0.08}, "C6": {"Vzz_1e21_V_per_m2": -3.43, "asymmetry": 0.39}, "C7": {"Vzz_1e21_V_per_m2": 2.8, "asymmetry": 0.21}, "C8": {"Vzz_1e21_V_per_m2": 3.35, "asymmetry": 0.53}, "C9": {"Vzz_1e21_V_per_m2": -2.27, "asymmetry": 0.73}, "C10": {"Vzz_1e21_V_per_m2": 3.49, "asymmetry": 0.04}, "C11": {"Vzz_1e21_V_per_m2": -1.94, "asymmetry": 0.04}, "C12": {"Vzz_1e21_V_per_m2": 2.84, "asymmetry": 0.17}, "C13": {"Vzz_1e21_V_per_m2": -3.66, "asymmetry": 0.05}, "C14": {"Vzz_1e21_V_per_m2": 3.51, "asymmetry": 0.09}, "C15": {"Vzz_1e21_V_per_m2": 3.23, "asymmetry": 0.33}, "C16": {"Vzz_1e21_V_per_m2": 3.19, "asymmetry": 0.14}, "H1": {"Vzz_1e21_V_per_m2": 2.82, "asymmetry": 0.06, "isotope": "2H", "quadrupole_coupling_size_MHz": 0.195, "highest_NQR_line_MHz": 0.149}, "H2": {"Vzz_1e21_V_per_m2": 2.89, "asymmetry": 0.08, "isotope": "2H", "quadrupole_coupling_size_MHz": 0.199, "highest_NQR_line_MHz": 0.153}, "H3": {"Vzz_1e21_V_per_m2": 2.16, "asymmetry": 0.22, "isotope": "2H", "quadrupole_coupling_size_MHz": 0.149, "highest_NQR_line_MHz": 0.12}, "H4": {"Vzz_1e21_V_per_m2": 2.91, "asymmetry": 0.1, "isotope": "2H", "quadrupole_coupling_size_MHz": 0.201, "highest_NQR_line_MHz": 0.156}, "H5": {"Vzz_1e21_V_per_m2": 2.91, "asymmetry": 0.05, "isotope": "2H", "quadrupole_coupling_size_MHz": 0.201, "highest_NQR_line_MHz": 0.153}, "H6": {"Vzz_1e21_V_per_m2": 2.52, "asymmetry": 0.09, "isotope": "2H", "quadrupole_coupling_size_MHz": 0.174, "highest_NQR_line_MHz": 0.134}, "H7": {"Vzz_1e21_V_per_m2": 2.22, "asymmetry": 0.23, "isotope": "2H", "quadrupole_coupling_size_MHz": 0.153, "highest_NQR_line_MHz": 0.124}, "H8": {"Vzz_1e21_V_per_m2": 2.74, "asymmetry": 0.06, "isotope": "2H", "quadrupole_coupling_size_MHz": 0.189, "highest_NQR_line_MHz": 0.145}, "H9": {"Vzz_1e21_V_per_m2": 2.76, "asymmetry": 0.08, "isotope": "2H", "quadrupole_coupling_size_MHz": 0.191, "highest_NQR_line_MHz": 0.147}, "H10": {"Vzz_1e21_V_per_m2": 2.75, "asymmetry": 0.07, "isotope": "2H", "quadrupole_coupling_size_MHz": 0.19, "highest_NQR_line_MHz": 0.146}, "H11": {"Vzz_1e21_V_per_m2": 2.71, "asymmetry": 0.07, "isotope": "2H", "quadrupole_coupling_size_MHz": 0.187, "highest_NQR_line_MHz": 0.144}, "H12": {"Vzz_1e21_V_per_m2": 2.92, "asymmetry": 0.07, "isotope": "2H", "quadrupole_coupling_size_MHz": 0.202, "highest_NQR_line_MHz": 0.154}, "H13": {"Vzz_1e21_V_per_m2": 2.72, "asymmetry": 0.07, "isotope": "2H", "quadrupole_coupling_size_MHz": 0.188, "highest_NQR_line_MHz": 0.145}, "H14": {"Vzz_1e21_V_per_m2": 2.75, "asymmetry": 0.07, "isotope": "2H", "quadrupole_coupling_size_MHz": 0.19, "highest_NQR_line_MHz": 0.146}, "H15": {"Vzz_1e21_V_per_m2": 2.71, "asymmetry": 0.06, "isotope": "2H", "quadrupole_coupling_size_MHz": 0.187, "highest_NQR_line_MHz": 0.143}, "H16": {"Vzz_1e21_V_per_m2": 2.76, "asymmetry": 0.07, "isotope": "2H", "quadrupole_coupling_size_MHz": 0.191, "highest_NQR_line_MHz": 0.146}, "O1": {"Vzz_1e21_V_per_m2": 13.8, "asymmetry": 0.34, "isotope": "17O", "quadrupole_coupling_size_MHz": 8.52, "highest_NQR_line_MHz": 2.5}, "O2": {"Vzz_1e21_V_per_m2": 13.0, "asymmetry": 0.36, "isotope": "17O", "quadrupole_coupling_size_MHz": 8.07, "highest_NQR_line_MHz": 2.36}, "O3": {"Vzz_1e21_V_per_m2": -12.0, "asymmetry": 0.67, "isotope": "17O", "quadrupole_coupling_size_MHz": 7.43, "highest_NQR_line_MHz": 2.08}, "N1": {"Vzz_1e21_V_per_m2": -11.4, "asymmetry": 0.3, "Vzz_axis": "at 63° to its shortest bond (to N)", "isotope": "14N", "quadrupole_coupling_size_MHz": 5.61, "highest_NQR_line_MHz": 4.63}, "N2": {"Vzz_1e21_V_per_m2": -7.85, "asymmetry": 0.24, "Vzz_axis": "at 61° to its shortest bond (to N)", "isotope": "14N", "quadrupole_coupling_size_MHz": 3.88, "highest_NQR_line_MHz": 3.14}, "N3": {"Vzz_1e21_V_per_m2": -7.02, "asymmetry": 0.12, "Vzz_axis": "at 90° to its shortest bond (to C)", "isotope": "14N", "quadrupole_coupling_size_MHz": 3.47, "highest_NQR_line_MHz": 2.71}, "N4": {"Vzz_1e21_V_per_m2": -7.99, "asymmetry": 0.08, "Vzz_axis": "towards a neighbouring C", "isotope": "14N", "quadrupole_coupling_size_MHz": 3.95, "highest_NQR_line_MHz": 3.04}}}, "structure": {"cell": {"a": 6.928, "b": 8.43, "c": 13.477, "alpha": 104.92, "beta": 96.45, "gamma": 102.82}, "sites": [["C", "2i", 0.011, 0.3372, 0.3409], ["C", "2i", 0.0074, 0.2133, 0.1588], ["C", "2i", 0.0614, 0.3562, 0.2482], ["C", "2i", 0.0916, 0.9462, 0.8354], ["C", "2i", 0.0913, 0.8221, 0.6508], ["C", "2i", 0.1404, 0.9667, 0.7417], ["C", "2i", 0.2199, 0.8382, 0.3616], ["C", "2i", 0.2467, 0.4922, 0.9634], ["C", "2i", 0.2597, 0.9795, 0.4496], ["C", "2i", 0.2718, 0.8581, 0.2685], ["C", "2i", 0.3518, 0.1413, 0.4412], ["C", "2i", 0.3626, 0.0189, 0.2609], ["C", "2i", 0.3913, 0.287, 0.529], ["C", "2i", 0.3866, 0.5691, 0.8202], ["C", "2i", 0.4031, 0.1607, 0.3468], ["C", "2i", 0.4583, 0.7758, 0.9972], ["H", "2i", 0.0504, 0.4444, 0.4111], ["H", "2i", 0.1225, 0.0547, 0.904], ["H", "2i", 0.1139, 0.3459, 0.0687], ["H", "2i", 0.1424, 0.4783, 0.2425], ["H", "2i", 0.1486, 0.7149, 0.3688], ["H", "2i", 0.1783, 0.3693, 0.904], ["H", "2i", 0.2512, 0.1058, 0.6628], ["H", "2i", 0.2422, 0.7481, 0.2005], ["H", "2i", 0.2965, 0.4418, 0.7769], ["H", "2i", 0.3402, 0.6599, 0.7843], ["H", "2i", 0.3623, 0.862, 0.994], ["H", "2i", 0.402, 0.0331, 0.1874], ["H", "2i", 0.4018, 0.1778, 0.0285], ["H", "2i", 0.4723, 0.2871, 0.3432], ["H", "2i", 0.4909, 0.7704, 0.0771], ["H", "2i", 0.4555, 0.4248, 0.1835], ["O", "2i", 0.0492, 0.2242, 0.0662], ["O", "2i", 0.2315, 0.1212, 0.7378], ["O", "2i", 0.221, 0.5175, 0.0557], ["N", "2i", 0.1311, 0.827, 0.5544], ["N", "2i", 0.2167, 0.9738, 0.5474], ["N", "2i", 0.3583, 0.6072, 0.9281], ["N", "2i", 0.425, 0.4084, 0.599]], "relaxed_in": "r²SCAN+rVV10", "starting_structure": "a measured one from the Crystallography Open Database"}, "ground_state": {"method": "r²SCAN+rVV10", "program": "dft", "energy_above_hull_meV_per_atom": 246, "magnetic_order": "none"}, "notes_on_the_results": {"notes": ["By Löwdin's projections, N1's p orbital along the axis of Vzz holds 1.58 electrons, and the two across it 1.05 each on average; N2's p orbital along the axis of Vzz holds 1.48 electrons, and the two across it 1.14 each on average; N4's p orbital along the axis of Vzz holds 1.49 electrons, and the two across it 1.11 each on average. These counts move charge from anions to cations, so they compare only between sites with like neighbours, and to about 0.03 electron. In our tests such counts followed large changes of a gradient, but not always those of about 10%."]}, "run_times": {"this_property": ["r²SCAN+rVV10 single point with electric field gradients (78 atoms, 64 k-points): 55 s on 16 vCPUs (Intel Xeon).", "r²SCAN+rVV10 single point (78 atoms, 64 k-points): 75 s on 16 vCPUs (Intel Xeon).", "Together these used 35 vCPU-minutes."]}}